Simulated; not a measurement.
{"formula": "Mg3IrSi3", "space_group": "C2/m", "property": "Mössbauer parameters", "of": {"nucleus": "193Ir"}, "method": {"name": "r²SCAN", "program": "dft", "known_error": "These runs use's own PAW data, which differ from the ground state's."}, "notes": ["Spin–orbit coupling is left out, which can move the gradients at and beside Ir. In our tests it moved some heavy elements' by next to nothing, and Bi's in Bi₂Se₃ by over half."], "structure": {"cell": {"a": 9.593, "b": 4.049, "c": 13.198, "beta": 108.74}, "sites": [["Mg", "4i", 0.0259, 0, 0.3786], ["Mg", "4i", 0.1045, 0, 0.9153], ["Mg", "4i", 0.2509, 0, 0.2388], ["Ir", "4i", 0.2557, 0, 0.6091], ["Si", "4i", 0.3667, 0, 0.4645], ["Si", "4i", 0.3923, 0, 0.9251], ["Si", "4i", 0.4635, 0, 0.7686]], "relaxed_in": "r²SCAN", "starting_structure": "a calculated one from the Alexandria database"}, "values": {"sites": {"Ir": {"isomer_shift_mm_per_s": 0.73, "quadrupole_splitting_mm_per_s": -3.03, "Vzz_1e21_V_per_m2": -18.5, "asymmetry": 0.61, "Vzz_axis": "at 23° to its shortest bond (to Si)"}}}, "ground_state": {"method": "r²SCAN", "program": "dft", "energy_above_hull_meV_per_atom": 48, "magnetic_order": "none"}, "notes_on_the_results": {"notes": ["The parameters are for atoms at rest. Velocities are for the γ ray of 73 keV. The splitting has the sign of eQVzz, for the ground level's tabulated quadrupole moment Q of +751 mb (Stone, IAEA, INDC(NDS)-0833, 2021).", "By Löwdin's projections in the DFT code, Ir's d orbitals hold 8.40 electrons, and dxy + dx²−y² − (dxz + dyz)/2 − dz² is +0.04, with z along the axis of Vzz. These counts move charge from anions to cations, so they compare only between sites with like neighbours, and to about 0.03 electron. A positive imbalance makes Vzz more positive, but uneven p orbitals, which aren't counted, often outweigh it.", "The isomer shift is against Ir metal, from the density at the nucleus by a straight line that is fitted to the measured shifts of 7 sites. So few sites make the known error itself unsure, and five of them are complex ions, which we calculated in salts of our own choice."]}, "run_times": {"this_property": ["r²SCAN single point with electric field gradients (14 atoms, 864 k-points): 2.4 min on 4 vCPUs (Intel Xeon).", "r²SCAN single point with electric field gradients on a coarser k-mesh as a check (14 atoms, 400 k-points): 44 s on 4 vCPUs (Intel Xeon).", "r²SCAN single point (14 atoms, 400 k-points): 15 s on 16 vCPUs (AMD EPYC).", "Together these used 17 vCPU-minutes."]}}